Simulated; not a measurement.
{"defect": "a dangling bond on Si, backed by three Si (a model of the Pb1 centre)", "passivant": "Al in place of the Si", "place": "0.7 Å into the Si from interface 2, Si(001) under SiO₂", "stack": "SiO₂ on Si(001)", "series": ["one dangling bond's passivants (at H136, a dangling bond on Si, backed by three Si (a model of the Pb1 centre)) in a stack of SiO₂ on Si(001), by the passivant", "Al in place of the Si on the dangling bonds in a stack of SiO₂ on Si(001)"], "model": "The clean cell has 258 atoms and is 12.2 × 12.2 Å in the plane. It repeats 18 Å of Si and 12 Å of amorphous SiO₂, with no vacuum. In the plane the Si has r²SCAN's lattice constant (a = 5.444 Å). The film is one small, fully bonded network of about 2.3 g/cm³, which stands in for the glass. The channel's atoms with one, two and three bonds to O number 2, 6 and 2 at interface 1, and 4, 5 and 2 at interface 2. The cell is one of 48 networks that were annealed by switching bonds under a model of springs, with six H atoms on chosen sorts of site. The learned potential PET-MAD relaxed the lowest, and r²SCAN chose among eight for a low energy, a clean gap, a small field in the channel and a usual density. The cell was aged until 47 anneals and pushes with PET-MAD proposed nothing that r²SCAN put 0.01 eV lower. r²SCAN then relaxed its atoms and its period. A real interface has many local structures, and this is only one.", "method": "Plane-wave PAW DFT in our DFT code, with waves that fade out about a cutoff of 510 eV and end at 561, the one k-point (¼, ¼, ¼) and 0.01 eV of Gaussian smearing. The meta-GGA r²SCAN and the screened hybrid HSE06 each relaxed all the atoms, at a fixed lattice. The learned potential PET-MAD, which knows no charge, relaxed 12 starts of the bare defect and 34 with the passivant, and proposed their forms. Rough neutral single points, and then the relaxed states' orbitals, suggested which charges could be stable with the Fermi level between about -1.6 and 2.7 eV on HSE06's scale below. No charge past ±4 was tried, nor past ±2 in a cell that differs from the clean one only by an O atom or an added H. r²SCAN relaxed the likeliest forms, and any that were built by rule, with the charge +1, 0 or −1 when bare and +2, +1, 0, −1 or −2 with the passivant. HSE06 relaxed the lowest of them, and further starts. Each charge's lowest state was then solved again with a free spin and a search for lower electronic states. A charge counts only if it stays at the defect, and its periodic images are removed by this study's own solution of Komsa and Pasquarello's model for layered dielectrics. The single points are only of the charges that HSE06 holds. So small a cell can't show a shallow level. A layer's band edges are calculated apart, in the same functional on a k-mesh, and lined up by the potential at its inner atoms. They are the bulk material's, and lack a thin layer's confinement, though a monolayer's are those of the lone sheet. A crystal's have r²SCAN's shift from spin–orbit coupling, which nothing else has, and a glass's lie in the tails of its bands. No energy has vibrations or temperature.", "known_errors": "Against 10 measured activation energies of H₂'s reaction with dangling bonds and of the H's loss, with zero-point terms, HSE06 was 0.35 eV off on average (16% of their size). That missed our marks, but beat predicting no change between like cases. The others' mean misses were: HISS 0.36 eV (17%), r²SCAN 0.39 eV (18%). At the Si and Ge of a channel, its barriers counted from H₂ in the gas were on average 0.33 eV too low (21%), and its energies to free an H atom 0.48 eV too high (18%). Some of the measured barriers count from H₂ dissolved in the oxide, which could move that first error by 0.1 eV (6%) either way. Those are all in Si, SiGe, SiC or SiO₂, and no other material's, passivant's or step's energy was checked. r²SCAN's anharmonic X–H stretches were on average 2.6% from 12 measured ones, some of them on free surfaces. That failed our check, as it did no better between like cases than predicting no change. Against 10 measured levels of dangling bonds at Si and SiC under SiO₂, HSE06 was 0.58 eV off on average (28% of the gap). That failed our check, as it did no better between like cases than predicting no change. On Si its +1/0 levels were on average 0.31 eV too low (28%), and its 0/−1 levels 0.13 eV too high (12%). On SiC those of a C adatom over a second-layer C, which may not be the measured centre, were 2.01 eV too high (62%). Against 46 measured levels of main-group defects in bulk crystals, placed in the middle of such stacks' channels, HSE06 gave a value for 43, and was 0.13 eV off on average (7% of the gap). That missed our marks, but beat predicting no change between like cases. Against 24 measured levels of transition metals placed likewise, HSE06 was 0.18 eV off on average (13% of the gap). That passed our check. Against 9 measured levels in insulators, which are less surely assigned, HSE06 gave a value for 7, and was 0.54 eV off on average (8% of the insulator's calculated gap), mostly too low. That missed our marks, but beat predicting no change between like cases. Against 36 measured valence offsets at insulators, HSE06 was 0.73 eV off on average (36% of their size), mostly too low. That missed our marks, but beat predicting no change between like cases. HSE06's isotropic hyperfine couplings were a median of 22% from 9 measured ones. That missed our marks, but beat predicting no change between like cases. This stack's HSE06 barrier for holes from Si into amorphous SiO₂, as a mean over its interfaces, is 0.74 eV (17%) under the median of 4 laboratories' measurements. This stack's HSE06 barrier for electrons from the valence edge of Si into amorphous SiO₂, as a mean over its interfaces, is 0.49 eV (12%) under the median of 2 laboratories' measurements. A 4×4 k-mesh moved r²SCAN's formation energies of seven defects by up to 0.03 eV (about 1%) in a stack on Si that is 12 Å wide, and a Si vacancy's by 0.18 eV (about 5%) in one of 11 Å. The search for forms had one round unless the method says two, and it can miss a lower one, above all in a glass. After one round, a harder search put some charge over 0.1 eV lower in r²SCAN in 18 of 70 random defects, by 0.55 eV on average (19% of those formation energies) and up to 1.3. After two, a third round did so in 8 of 50 others, by 0.47 eV on average (23% of those formation energies) and up to 1.0. A state with fewer than two unpaired electrons had our DFT code's light search for lower electronic states, and its standard one lowered none of 180 such states. In 139 defects, VASP's r²SCAN levels on the same structures differed by 0.02 eV on average (0.8% of the first layer's HSE06 gap). In 73 cases drawn at random, a wider search from another seed found a passivated form over 0.1 eV lower in r²SCAN for 21, by up to 3.44 eV (74% of its binding energy). In 69 cases, VASP's r²SCAN binding energy on the same structures differed by 0.03 eV on average (0.5%).", "notes": ["Bare: At a level outside the gap of Si, one of the two charges would in time give its carrier to those bands. It stays at the defect here, since this thin cell's gap is wider or its own atoms hold it.", "With the passivant: None of the other charges that were tried gave HSE06 a deep level in that range. This cell can't show a shallow level."], "conventions": "Edges, levels and orbitals count from each functional's own valence edge of Si, where that layer comes nearest to the bare defect. A built-in field makes that edge vary with depth, which moves any energy that changes the charge. A binding energy is what it takes to remove the passivant, and a reaction energy is negative where passivation gives energy off. A solid element has its r²SCAN structure, a dense k-mesh, and no spin unless it's Cr, Mn, Fe, Co or Ni. A hybrid's energy for a metal is a doubtful zero, as the program often warned there of an unstable state, and its search lowered Co and Ni by 0.1 to 0.3 eV an atom. An energy at an edge or at mid-gap has the Fermi level there in Si, and each defect in its lowest held charge. Atoms keep their numbers in the clean stack, added ones follow those, and z runs across the layers. Each near atom is at its periodic image nearest the defect, so a bond may cross the cell's edge. An IAO charge is an atom's charge in our DFT code's intrinsic atomic orbitals.", "band_edges_eV": {"HSE06": {"Si": {"valence": 0.0, "conduction": 1.13}, "amorphous SiO₂": {"valence": -3.86, "conduction": 3.61}}, "HISS": {"Si": {"valence": 0.0, "conduction": 1.41}, "amorphous SiO₂": {"valence": -4.38, "conduction": 4.17}}, "TASK": {"Si": {"valence": 0.0, "conduction": 1.0}, "amorphous SiO₂": {"valence": -3.65, "conduction": 4.84}}, "r²SCAN": {"Si": {"valence": 0.0, "conduction": 0.76}, "amorphous SiO₂": {"valence": -3.27, "conduction": 3.1}}, "G₀W₀ from HSE06, in the bulk crystal, on HSE06's scale, with no like correction to the defect's levels": {"known_error": "G₀W₀'s edges aren't shown to be better than the hybrids'. It has no vertex terms or vibrations, its gap of Si is 1.41 eV, or 26% over the 1.12 measured at room temperature, and a start from r²SCAN made seven crystals' gaps 6 to 15% narrower.", "Si": {"valence": -0.55, "conduction": 0.86}}}, "reaction_energy_at_mid-gap_eV": {"exchanging atoms with fcc Al and Si": {"HSE06": -0.22, "HISS": -0.25, "r²SCAN": -0.12}}, "effect on the gap of Si": {"bare, it has a deep level in the gap; with the passivant, it is neutral across the gap": ["HSE06", "HISS", "r²SCAN"]}, "lowest_held_charges_as_the_Fermi_level_rises_through_that_gap": {"bare": {"HSE06": ["0", "−1"], "HISS": ["0", "−1"], "TASK": ["0", "−1"], "r²SCAN": ["0", "−1"]}, "passivated": {"HSE06": ["0"], "HISS": ["0"], "r²SCAN": ["0"]}}, "charge_transition_levels_eV": {"bare": {"+1/0": {"HSE06": -0.14, "HISS": -0.06, "TASK": -0.48, "r²SCAN": -0.38}, "0/−1": {"HSE06": 0.95, "HISS": 1.29, "TASK": 0.72, "r²SCAN": 0.69}}, "passivated": "No deep level was found."}, "agreement_of_the_functionals": {"all_give_the_reaction_with_the_elements_one_sign": true, "all_give_one_effect_on_the_gap": true}, "bare_at_mid-gap_in_HSE06": [{"charge": "0", "net_spin_moment_mu_B": 1, "atoms": [{"atom": "Si7", "bonds_angstrom": {"Si17": 2.331, "Si16": 2.35, "Si8": 2.392}, "bond_angles_degrees": [109.7, 110.3, 111.4], "iao_charge": -0.12, "iao_charge_in_the_clean_stack": -0.01}], "largest_move_of_a_host_atom_angstrom": {"within 5 Å": 0.09, "beyond": 0.02}, "hirshfeld_spins": {"Si7": 0.6}, "hyperfine_couplings_MHz": [{"atom": "Si7", "isotope": "Si-29", "isotropic": -285.4, "principal_values": [-432.0, -212.8, -211.3]}, {"atom": "Si28", "isotope": "Si-29", "isotropic": -31.6, "principal_values": [-41.2, -27.4, -26.1]}, {"atom": "Si27", "isotope": "Si-29", "isotropic": -30.4, "principal_values": [-37.9, -27.7, -25.6]}, {"atom": "Si8", "isotope": "Si-29", "isotropic": -6.8, "principal_values": [-12.5, -4.9, -3.1]}], "localised_orbitals": [{"eV": -0.35, "spin": "up", "filling": 1.0, "share_on_the_near_atoms": 0.53, "largest_shares": {"Si7": 0.28, "Si28": 0.04, "Si17": 0.04}}, {"eV": 1.27, "spin": "down", "filling": 0.0, "share_on_the_near_atoms": 0.68, "largest_shares": {"Si7": 0.39}}], "included_correction_for_periodic_images_eV": 0.0}], "passivated_in_HSE06": [{"charge": "0", "net_spin_moment_mu_B": 0, "atoms": [{"atom": "Al259", "bonds_angstrom": {"Si17": 2.395, "Si16": 2.41, "Si8": 2.483}, "bond_angles_degrees": [111.4, 115.8, 117.6], "iao_charge": 0.17}], "new_bonds_angstrom": {"Si8–Al259": 2.48, "Si16–Al259": 2.41, "Si17–Al259": 2.4}, "largest_move_of_a_host_atom_angstrom": {"within 5 Å": 0.28, "beyond": 0.12}, "included_correction_for_periodic_images_eV": 0.0, "near_atoms_angstrom": {"Al259": [0.0, 0.0, 0.0], "Si17": [-1.32, 1.67, 1.1], "Si16": [-0.18, -2.13, 1.11], "Si8": [2.26, 0.72, -0.75], "Si27": [1.69, -1.52, 2.45], "O135": [3.31, -0.45, -0.4], "O134": [2.79, 1.93, 0.18], "Si28": [0.47, 2.21, 2.56], "O235": [2.47, 1.1, -2.32], "O209": [1.11, -2.34, -2.56], "O191": [0.46, -0.01, -3.61], "O205": [0.27, 2.44, -2.79], "Si160": [1.29, 1.37, -3.4], "Si20": [3.61, -1.17, 1.08], "Si37": [1.09, 0.32, 3.82], "Si19": [2.38, 2.94, 1.4], "Si23": [-3.2, 0.94, 2.35]}}], "charges_tried_and_not_held_with_the_passivant": {"HSE06": {"−1": "an electron lay in the stack's own empty states, wholly or in part"}, "r²SCAN": {"+2": "a hole lay in the stack's own filled states, wholly or in part", "+1": "a hole lay in the stack's own filled states, wholly or in part", "−2": "an electron lay in the stack's own empty states, wholly or in part"}}, "run_times": ["r²SCAN relaxation in our DFT code, 16 runs (257 to 258 atoms): 66 to 530 s each on 16 vCPUs (AMD EPYC, Intel Xeon).", "search of the defect's forms with the learned potential PET-MAD, 3 runs (257 atoms): 219 to 237 s each on 16 vCPUs (AMD EPYC, Intel Xeon).", "r²SCAN single point with a search for lower states in our DFT code, 5 runs (257 to 258 atoms): 102 to 412 s each on 16 vCPUs (AMD EPYC, Intel Xeon).", "r²SCAN rough single points on the proposed forms in our DFT code, 5 runs (257 atoms): 18 to 135 s each on 16 vCPUs (AMD EPYC, Intel Xeon).", "HSE06 relaxation in our DFT code, 2 runs (257 to 258 atoms): 20 to 36 s each on one H100.", "HSE06 single point with a search for lower states in our DFT code, 3 runs (257 to 258 atoms): 33 to 40 s each on one H200.", "HSE06 relaxation in our DFT code, 4 runs (257 atoms): 246 to 840 s each on 16 vCPUs (AMD EPYC, Intel Xeon).", "HSE06 single point with a search for lower states in our DFT code (257 atoms): 34 s on one H100.", "HISS single point with a search for lower states in our DFT code, 3 runs (257 to 258 atoms): 57 to 60 s each on one H200.", "HISS single point with a search for lower states in our DFT code (257 atoms): 69 s on one H100.", "TASK single point with a search for lower states in our DFT code, 4 runs (257 to 258 atoms): 103 to 197 s each on 16 vCPUs (AMD EPYC).", "r²SCAN relaxation in our DFT code, 4 runs (257 atoms): 11 to 20 s each on one H100.", "r²SCAN single point with a search for lower states in our DFT code (257 atoms): 17 s on one H100.", "HSE06 single point with a search for lower states in our DFT code (257 atoms): 655 s on 32 vCPUs (AMD EPYC).", "HISS single point with a search for lower states in our DFT code (257 atoms): 664 s on 32 vCPUs (AMD EPYC)."]}